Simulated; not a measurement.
{"formula": "MgCl2", "space_group": "R-3m", "property": "lattice thermal conductivity", "of": {"temperature_K": 300}, "method": {"name": "the phonons' Boltzmann equation with three-phonon, four-phonon and isotope scattering, and wave-like tunnelling between branches, on forces from r²SCAN+rVV10", "program": "The DFT code, phono3py 4.13 and FourPhonon 1.3, with our own scripts for the force constants", "known_error": "In our test of r²SCAN+rVV10 near 300 K on 14 crystals of layers or chains, and none of molecules, it was typically a factor of 1.4 from the measured value, and mostly too high."}, "notes": ["The conductivity is a mean over directions, for the perfect lattice as it is at 0 K, whether or not that survives to this temperature.", "The force constants were fitted to the forces in 96 randomly displaced supercells, with Born charges found by perturbation theory with r²SCAN.", "Across weak bonds the value is the least sure: in three layered crystals, other random supercells moved it by 11 to 24%, and the ratio of the best direction to the worst by up to 37%.", "The strongest bonds set the cubic forces' share, which says little of a loosely held atom.", "The carriers' medians are weighted by the heat that each mode carries, and that of the free path needn't be the product of the other two. These medians follow whichever modes still carry the heat, so more scattering can raise them.", "The carriers' speed along a direction is only its part that way, and the figures that name no direction are of the mean.", "Branches are counted from the lowest at each wavevector.", "The phonons' mesh has 5,415 wavevectors, and a listed mode's share of the heat is that of all its equivalent wavevectors together. The modes nearest Γ also stand for the longer waves that the mesh misses, so their shares, and those of the lowest frequencies, depend on the mesh.", "Tunnelling between branches is in the conductivity, and is left out of the shares of the heat and of the medians.", "The grains' walls are taken to scatter every phonon. The values by axis within one grain include tunnelling.", "Wavevectors q are in the reciprocal axes of the conventional cell.", "The remaining notes are on the crystal's structure and ground state.", "The gap of a halide in r²SCAN+rVV10 is typically 25 to 35% too narrow, by our tests."], "caution": "Some of these results are doubtful; see the notes after them.", "structure": {"cell": {"a": 3.624, "c": 17.513}, "sites": [["Mg", "3a", 0, 0, 0], ["Cl", "6c", 0, 0, 0.2553]], "relaxed_in": "r²SCAN+rVV10", "starting_structure": "a calculated one from the Materials Project"}, "values": {"conductivity_W_per_m_K": 7.5, "conductivity_by_axis_W_per_m_K": {"a": 10, "b": 10, "c": 1.4}, "isotopically_pure_conductivity_W_per_m_K": 7.6, "conductivity_in_100_nm_grains_W_per_m_K": 5.7, "conductivity_by_axis_within_one_100_nm_grain_W_per_m_K": {"a": 8.1, "b": 8.1, "c": 0.89}, "frequency_below_which_heat_is_carried_in_100_nm_grains_cm-1": {"50%": 100, "90%": 185}, "percent_of_heat_by_the_lowest_three_branches_in_100_nm_grains": 87, "lattice_thermal_diffusivity_mm2_per_s": 4.4, "isochoric_heat_capacity_MJ_per_m3_K": 1.71, "heat_carriers": {"median_free_path_nm": 16, "median_speed_km_per_s": 3.2, "median_lifetime_ps": 4.3, "percent_of_heat_capacity_that_carries_half_the_heat": 5.2}, "heat_carriers_along_the_best_direction": {"median_speed_km_per_s": 2.7, "median_lifetime_ps": 4.2, "percent_of_heat_capacity_that_carries_half_the_heat": 3.3}, "heat_carriers_along_the_worst_direction": {"median_speed_km_per_s": 1.9, "median_lifetime_ps": 17, "percent_of_heat_capacity_that_carries_half_the_heat": 0.25}, "frequency_below_which_heat_is_carried_cm-1": {"50%": 85, "90%": 172}, "percent_of_heat_by_frequency_cm-1": {"0 to 25": 8, "25 to 50": 20, "50 to 75": 17, "75 to 100": 13, "100 to 125": 15, "125 to 150": 12, "150 to 175": 6, "175 to 200": 3, "200 to 225": 2, "over 225": 4}, "percent_of_heat_by_branch": {"1": 21, "2": 34, "3": 34, "4": 3, "5": 3, "6": 0, "7 to 9": 4}, "modes_that_carry_the_most_heat": [{"branch": 3, "at": "q = (1/19, 0, 0)", "equivalent_wavevectors": 6, "frequency_cm-1": 32, "speed_km_per_s": 5.6, "lifetime_ps": 42, "percent_of_heat": 2.8}, {"branch": 3, "at": "q = (0, 1/19, 1/5)", "equivalent_wavevectors": 6, "frequency_cm-1": 33, "speed_km_per_s": 5.5, "lifetime_ps": 38, "percent_of_heat": 1.9}, {"branch": 3, "at": "q = (1/19, 0, 1/5)", "equivalent_wavevectors": 6, "frequency_cm-1": 32, "speed_km_per_s": 5.5, "lifetime_ps": 36, "percent_of_heat": 1.8}, {"branch": 2, "at": "q = (1/19, 0, 0)", "equivalent_wavevectors": 6, "frequency_cm-1": 19, "speed_km_per_s": 3.5, "lifetime_ps": 69, "percent_of_heat": 1.7}, {"branch": 3, "at": "q = (0, 0, 1/5)", "equivalent_wavevectors": 2, "frequency_cm-1": 13, "speed_km_per_s": 3.3, "lifetime_ps": 230, "percent_of_heat": 1.1}, {"branch": 2, "at": "q = (0, 1/19, 1/5)", "equivalent_wavevectors": 6, "frequency_cm-1": 19, "speed_km_per_s": 3.3, "lifetime_ps": 58, "percent_of_heat": 1.0}, {"branch": 2, "at": "q = (1/19, 0, 1/5)", "equivalent_wavevectors": 6, "frequency_cm-1": 21, "speed_km_per_s": 3.4, "lifetime_ps": 51, "percent_of_heat": 0.9}, {"branch": 3, "at": "q = (0, 1/19, 2/5)", "equivalent_wavevectors": 6, "frequency_cm-1": 36, "speed_km_per_s": 5.0, "lifetime_ps": 25, "percent_of_heat": 0.8}], "heat_capacity_weighted_anharmonic_linewidth_percent_of_frequency": 2.1, "cubic_forces_at_classical_thermal_displacements_percent_of_harmonic": 20, "four_phonon_percent_of_heat_carrying_phonons_scattering": 8, "tunnelling_percent_of_conductivity": 1}, "ground_state": {"method": "r²SCAN+rVV10", "program": "dft", "energy_above_hull_meV_per_atom": 0, "magnetic_order": "none"}, "notes_on_the_results": {"notes": ["The conductivity would be 11% higher without four-phonon scattering, and 8% lower in the relaxation-time approximation.", "Our own correction for the longest sound waves, which phono3py's mesh samples poorly, gives 5% of the conductivity.", "By the fitted force constants, the lowest optical mode at Γ is 162 cm⁻¹, moving the atoms mostly perpendicular to c, with 100% of its kinetic energy on Cl; and the lowest mode of the waves that double the cell, at q = (0, 0, 3/2), is 29 cm⁻¹, moving the atoms mostly perpendicular to c, with 74% of its kinetic energy on Cl and 26% on Mg. Under 40 cm⁻¹ the fit can be off by tens of cm⁻¹, and can hide a weak instability. A mode can be low because its atoms are heavy, so these shares needn't show which atom is held most loosely.", "A separate calculation of its harmonic spectrum, by frozen waves, found no imaginary mode at its own wavevectors."]}, "run_times": {"this_property": ["Drawing of randomly displaced supercells: 1 s on 4 vCPUs (AMD EPYC).", "r²SCAN+rVV10 single point, 96 runs: from 6 s (21 atoms, 4 k-points) to 19 s (30 atoms, 2×2×2 k-mesh) on 4 vCPUs (AMD EPYC), summing to 18 min.", "r²SCAN+rVV10 single point, 4 runs (30 atoms): from 7 s (12 k-points) to 11 s (18 k-points) on 16 vCPUs (AMD EPYC), summing to 35 s.", "r²SCAN DFPT permittivity and Born charges with their ground state (3 atoms, 196 k-points, further k-points of its own for the field's response): 10 s on 4 vCPUs (AMD EPYC).", "phono3py and FourPhonon, phonon Boltzmann transport with three-phonon scattering and randomly sampled four-phonon processes, after a fit of force constants to given forces (3 atoms, 5,415 three-phonon q-points): 3.9 min on 16 vCPUs (AMD EPYC).", "Together these used 2.4 vCPU-hours."]}}